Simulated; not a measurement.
{"formula": "BaB4O7", "space_group": "Pnma", "property": "phonon spectrum", "method": {"name": "harmonic phonons by finite displacements in r²SCAN", "program": "The DFT code for the forces and phonopy 4.13 for the interpolation, with our own scripts for the force constants and sums", "known_error": "In our tests of r²SCAN on insulators without moments, the highest optical frequency at Γ, without any longitudinal shift, was typically 1.3% from the measured one (91 crystals) and the entropy at 298 K 1.2% (62), with nine in ten within about 6 and 4%, but one soft polar mode was 30% too low."}, "notes": ["The force constants are from frozen waves at 8 distinct wavevectors, on a superlattice that is at least 8 Å across.", "The LO–TO splitting is from Born charges and ε∞ found by perturbation theory with r²SCAN.", "The optical frequencies at Γ are without the shift of the longitudinal modes.", "On a superlattice under 10 Å across the displacements may be off by 5% or more, since it has few of the long waves on which they rest.", "The sums over the modes are given whether or not the crystal survives to each temperature, and leave out anharmonicity and thermal expansion.", "An instability between the calculated wavevectors could be missed, as could a weak one to a uniform strain.", "The Debye temperature is that of a Debye spectrum with the same mean frequency, and can lie far from the usual one, which rests on the sound waves.", "The dispersion's lines are in the reciprocal axes of the conventional cell, and run from Γ up to the wave that doubles the primitive cell. A point with * is interpolated, which is least sure for the lowest branches, and can make a real mode imaginary. At ζ = 0 the longitudinal modes have their shift for that direction. On a superlattice under 10 Å across, a low mode with * can be off by half or more, as one was in our test of HfVGe. Only the lowest and the highest modes are listed, and … stands for the rest.", "Wavevectors q are in the reciprocal axes of the conventional cell.", "The remaining notes are on the crystal's structure and ground state.", "The measured crystal that matches it was made under high pressure, and may be only metastable at normal pressure.", "The gap in r²SCAN is typically 20 to 30% too narrow, by our tests."], "structure": {"cell": {"a": 9.014, "b": 10.997, "c": 4.306}, "sites": [["Ba", "4c", 0.1473, 0.25, 0.2297], ["B", "8d", 0.0894, 0.6264, 0.2062], ["B", "8d", 0.1578, 0.0005, 0.7216], ["O", "4c", 0.3665, 0.25, 0.7861], ["O", "8d", 0.0634, 0.1045, 0.7041], ["O", "8d", 0.1089, 0.6059, 0.8748], ["O", "8d", 0.1957, 0.538, 0.3777]], "relaxed_in": "r²SCAN", "starting_structure": "a measured one from the Crystallography Open Database"}, "values": {"has_imaginary_modes": false, "highest_frequency_cm-1": 1348, "optical_frequencies_at_gamma_cm-1": [85, 93, 96, 102, 102, 107, 119, 127, 135, 142, 143, 151, 165, 171, 173, 176, 187, 212, 217, 225, 240, 254, 257, 268, 269, 269, 278, 284, 304, 311, 319, 336, 336, 340, 356, 361, 383, 394, 395, 395, 399, 407, 411, 416, 444, 454, 455, 456, 461, 469, 481, 482, 492, 495, 503, 517, 551, 555, 560, 567, 569, 571, 572, 581, 596, 596, 601, 606, 621, 624, 626, 627, 631, 639, 649, 649, 671, 671, 672, 677, 684, 699, 709, 709, 713, 737, 744, 747, 757, 761, 774, 780, 787, 789, 791, 792, 793, 855, 865, 867, 870, 878, 884, 903, 919, 922, 927, 935, 936, 950, 951, 951, 963, 972, 980, 985, 989, 995, 995, 1017, 1018, 1029, 1031, 1053, 1053, 1071, 1080, 1094, 1107, 1114, 1118, 1134, 1144, 1167, 1185, 1190, 1214, 1221, 1225, 1228, 1347], "highest_longitudinal_frequency_at_gamma_cm-1": 1348, "frequencies_at_zone_boundary_cm-1": {"q = (0, 1/2, 0)": [74, 74, 74, 74, 98, 98, 100, 100, 107, 107, 122, 122, 140, 140, 147, 147, 169, 169, 202, 202, 219, 219, 235, 235, 245, 245, 264, 264, 264, 264, 298, 298, 322, 322, 346, 346, 347, 347, 379, 379, 381, 381, 401, 401, 409, 409, 417, 417, 454, 454, 464, 464, 482, 482, 483, 483, 516, 516, 538, 538, 540, 540, 568, 568, 580, 580, 588, 588, 600, 600, 608, 608, 619, 619, 628, 628, 649, 649, 668, 668, 678, 678, 681, 681, 703, 703, 726, 726, 727, 727, 754, 754, 770, 770, 785, 785, 788, 788, 792, 792, 865, 865, 873, 873, 897, 897, 899, 899, 927, 927, 930, 930, 958, 958, 961, 961, 978, 978, 981, 981, 997, 997, 1018, 1018, 1052, 1052, 1072, 1072, 1087, 1087, 1104, 1104, 1111, 1111, 1139, 1139, 1175, 1175, 1206, 1206, 1222, 1222, 1344, 1344], "q = (1/2, 0, 0)": [81, 81, 87, 87, 92, 92, 107, 107, 116, 116, 117, 117, 151, 151, 161, 161, 189, 189, 209, 209, 237, 237, 238, 238, 243, 243, 253, 253, 253, 253, 277, 277, 311, 311, 335, 335, 342, 342, 360, 360, 386, 386, 397, 397, 420, 420, 428, 428, 453, 453, 453, 453, 493, 493, 502, 502, 503, 503, 527, 527, 543, 543, 556, 556, 575, 575, 591, 591, 607, 607, 609, 609, 621, 621, 625, 625, 651, 651, 658, 658, 673, 673, 695, 695, 719, 719, 731, 731, 731, 731, 761, 761, 773, 773, 777, 777, 793, 793, 793, 793, 862, 862, 867, 867, 900, 900, 905, 905, 932, 932, 938, 938, 948, 948, 965, 965, 977, 977, 994, 994, 999, 999, 1013, 1013, 1034, 1034, 1060, 1060, 1098, 1098, 1111, 1111, 1134, 1134, 1148, 1148, 1171, 1171, 1214, 1214, 1221, 1221, 1293, 1293], "q = (1/2, 1/2, 0)": [87, 87, 87, 87, 93, 93, 93, 93, 118, 118, 118, 118, 166, 166, 166, 166, 185, 185, 185, 185, 231, 231, 231, 231, 249, 249, 249, 249, 277, 277, 277, 277, 326, 326, 326, 326, 347, 347, 347, 347, 388, 388, 388, 388, 424, 424, 424, 424, 454, 454, 454, 454, 487, 487, 487, 487, 529, 529, 529, 529, 551, 551, 551, 551, 576, 576, 576, 576, 613, 613, 613, 613, 627, 627, 627, 627, 642, 642, 642, 642, 693, 693, 693, 693, 724, 724, 724, 724, 740, 740, 740, 740, 784, 784, 784, 784, 787, 787, 787, 787, 872, 872, 872, 872, 893, 893, 893, 893, 931, 931, 931, 931, 957, 957, 957, 957, 982, 982, 982, 982, 1000, 1000, 1000, 1000, 1062, 1062, 1062, 1062, 1096, 1096, 1096, 1096, 1140, 1140, 1140, 1140, 1186, 1186, 1186, 1186, 1273, 1273, 1273, 1273], "q = (0, 0, 1/2)": [96, 96, 100, 100, 104, 104, 105, 105, 118, 118, 128, 128, 180, 180, 214, 214, 220, 220, 226, 226, 236, 236, 270, 270, 275, 275, 284, 284, 292, 292, 325, 325, 339, 339, 362, 362, 375, 375, 382, 382, 397, 397, 404, 404, 423, 423, 423, 423, 458, 458, 459, 459, 466, 466, 489, 489, 495, 495, 515, 515, 536, 536, 554, 554, 569, 569, 592, 592, 598, 598, 607, 607, 608, 608, 628, 628, 640, 640, 652, 652, 657, 657, 658, 658, 690, 690, 691, 691, 720, 720, 725, 725, 733, 733, 743, 743, 788, 788, 812, 812, 846, 846, 846, 846, 875, 875, 898, 898, 932, 932, 941, 941, 975, 975, 991, 991, 996, 996, 1014, 1014, 1028, 1028, 1047, 1047, 1058, 1058, 1058, 1058, 1124, 1124, 1131, 1131, 1135, 1135, 1171, 1171, 1199, 1199, 1207, 1207, 1223, 1223, 1228, 1228], "q = (1/2, 0, 1/2)": [96, 96, 102, 102, 104, 104, 107, 107, 120, 120, 122, 122, 193, 193, 199, 199, 216, 216, 241, 241, 241, 241, 274, 274, 284, 284, 290, 290, 319, 319, 330, 330, 331, 331, 332, 332, 342, 342, 387, 387, 399, 399, 408, 408, 409, 409, 433, 433, 440, 440, 463, 463, 464, 464, 489, 489, 508, 508, 524, 524, 554, 554, 555, 555, 555, 555, 575, 575, 593, 593, 594, 594, 637, 637, 637, 637, 639, 639, 643, 643, 644, 644, 671, 671, 679, 679, 690, 690, 718, 718, 727, 727, 740, 740, 743, 743, 806, 806, 822, 822, 823, 823, 842, 842, 892, 892, 902, 902, 920, 920, 931, 931, 952, 952, 997, 997, 1000, 1000, 1029, 1029, 1033, 1033, 1037, 1037, 1055, 1055, 1064, 1064, 1130, 1130, 1135, 1135, 1145, 1145, 1166, 1166, 1191, 1191, 1195, 1195, 1227, 1227, 1233, 1233], "q = (0, 1/2, 1/2)": [97, 97, 102, 102, 106, 106, 110, 110, 114, 114, 130, 130, 201, 201, 204, 204, 209, 209, 225, 225, 237, 237, 248, 248, 275, 275, 285, 285, 316, 316, 318, 318, 353, 353, 360, 360, 373, 373, 377, 377, 390, 390, 398, 398, 429, 429, 430, 430, 447, 447, 448, 448, 466, 466, 474, 474, 525, 525, 529, 529, 547, 547, 552, 552, 562, 562, 573, 573, 597, 597, 602, 602, 619, 619, 625, 625, 640, 640, 646, 646, 656, 656, 658, 658, 697, 697, 697, 697, 715, 715, 715, 715, 743, 743, 745, 745, 783, 783, 814, 814, 838, 838, 870, 870, 879, 879, 879, 879, 914, 914, 957, 957, 977, 977, 992, 992, 995, 995, 1011, 1011, 1032, 1032, 1033, 1033, 1062, 1062, 1063, 1063, 1127, 1127, 1127, 1127, 1152, 1152, 1156, 1156, 1199, 1199, 1208, 1208, 1225, 1225, 1227, 1227], "q = (1/2, 1/2, 1/2)": [99, 99, 99, 99, 107, 107, 107, 107, 122, 122, 122, 122, 209, 209, 209, 209, 217, 217, 217, 217, 244, 244, 244, 244, 294, 294, 294, 294, 319, 319, 319, 319, 340, 340, 340, 340, 368, 368, 368, 368, 400, 400, 400, 400, 417, 417, 417, 417, 448, 448, 448, 448, 476, 476, 476, 476, 533, 533, 533, 533, 555, 555, 555, 555, 562, 562, 562, 562, 591, 591, 591, 591, 620, 620, 620, 620, 644, 644, 644, 644, 666, 666, 666, 666, 692, 692, 692, 692, 714, 714, 714, 714, 748, 748, 748, 748, 803, 803, 803, 803, 848, 848, 848, 848, 887, 887, 887, 887, 922, 922, 922, 922, 984, 984, 984, 984, 1004, 1004, 1004, 1004, 1037, 1037, 1037, 1037, 1063, 1063, 1063, 1063, 1135, 1135, 1135, 1135, 1153, 1153, 1153, 1153, 1193, 1193, 1193, 1193, 1230, 1230, 1230, 1230]}, "dispersion_cm-1": {"(ζ, 0, 0)": {"ζ = 0": [0, 0, 0, 85, 93, 95, 102, 102, 107, 119, 127, 135, 143, 151, 165, 171, 173, "…", 1214, 1221, 1225, 1228, 1348], "ζ = 1/4*": [47, 50, 74, 88, 94, 97, 98, 104, 109, 114, 126, 128, 144, 152, 164, "…", 1216, 1220, 1226, 1251, 1332], "ζ = 1/2": [81, 81, 87, 87, 92, 92, 107, 107, 116, 116, 117, 117, 151, 151, 161, 161, 189, 189, 209, 209, 237, 237, 238, 238, 243, 243, 253, 253, 253, 253, "…", 1148, 1148, 1171, 1171, 1214, 1214, 1221, 1221, 1293, 1293]}, "(0, ζ, 0)": {"ζ = 0": [0, 0, 0, 85, 93, 95, 102, 102, 107, 119, 127, 135, 142, 143, 165, 170, 171, "…", 1214, 1221, 1225, 1341, 1347], "ζ = 1/4*": [40, 41, 60, 85, 91, 96, 101, 102, 103, 120, 126, 130, 141, 144, 152, "…", 1217, 1217, 1224, 1342, 1346], "ζ = 1/2": [74, 74, 74, 74, 98, 98, 100, 100, 107, 107, 122, 122, 140, 140, 147, 147, 169, 169, 202, 202, 219, 219, 235, 235, 245, 245, 264, 264, 264, 264, "…", 1139, 1139, 1175, 1175, 1206, 1206, 1222, 1222, 1344, 1344]}, "(0, 0, ζ)": {"ζ = 0": [0, 0, 0, 85, 93, 95, 102, 102, 107, 119, 127, 135, 142, 151, 165, 170, 171, "…", 1214, 1225, 1228, 1279, 1347], "ζ = 1/4*": [80, 90, 92, 96, 98, 107, 107, 108, 112, 116, 120, 122, 160, 168, 188, "…", 1216, 1217, 1225, 1257, 1289], "ζ = 1/2": [96, 96, 100, 100, 104, 104, 105, 105, 118, 118, 128, 128, 180, 180, 214, 214, 220, 220, 226, 226, 236, 236, 270, 270, 275, 275, 284, 284, 292, 292, "…", 1171, 1171, 1199, 1199, 1207, 1207, 1223, 1223, 1228, 1228]}}, "density_of_states": {"bin_width_cm-1": 100, "percent_of_modes": [3, 8, 9, 9, 9, 9, 11, 9, 6, 8, 7, 7, 3, 0]}, "mean_frequency_cm-1": 627, "mean_frequency_by_element_cm-1": {"Ba": 115, "B": 825, "O": 587}, "debye_temperature_of_the_mean_frequency_K": 1203, "widest_gap_cm-1": 0, "zero_point_energy_meV_per_atom": 116.6, "vibrational_free_energy_meV_per_atom": {"50 K": 117, "100 K": 116, "200 K": 112, "298 K": 103, "600 K": 51, "1000 K": -67}, "vibrational_entropy_J_per_K_mol_atoms": {"50 K": 0.5, "100 K": 2.1, "200 K": 6.3, "298 K": 10.6, "600 K": 22.4, "1000 K": 33.5}, "isochoric_heat_capacity_J_per_K_mol_atoms": {"50 K": 1.3, "100 K": 3.7, "200 K": 8.8, "298 K": 13.1, "600 K": 20.2, "1000 K": 23.0}, "isochoric_specific_heat_at_298_K_J_per_g_K": 0.537, "mean_on_site_force_constant_N_per_m": {"Ba": 130, "B": 486, "O": 402}, "rms_displacement_along_one_axis_at_298_K_Å": {"Ba": 0.07, "B": 0.059, "O": 0.064}, "rms_displacement_along_one_axis_at_0_K_Å": {"Ba": 0.034, "B": 0.049, "O": 0.049}, "rms_displacement_by_axis_at_298_K_Å": {"Ba": {"a": 0.07, "b": 0.071, "c": 0.068}, "B": {"a": 0.059, "b": 0.058, "c": 0.059}, "O": {"a": 0.065, "b": 0.063, "c": 0.064}}}, "ground_state": {"method": "r²SCAN", "program": "dft", "energy_above_hull_meV_per_atom": 0, "magnetic_order": "none"}, "notes_on_the_results": {"notes": ["The zone's boundary is listed only where a wave doubles the cell. The softest mode there has 74% of its kinetic energy on Ba and 19% on O, and moves the atoms mostly along a. Ba moves furthest.", "The spectrum has no gap wider than 6 cm⁻¹."]}, "run_times": {"this_property": ["r²SCAN single point (48 atoms, 32 k-points): 28 s on 4 vCPUs (AMD EPYC).", "r²SCAN single point, 167 runs: from 12 s (48 atoms, 32 k-points) to 53 s (96 atoms, 16 k-points) on 16 vCPUs (AMD EPYC), summing to 79 min.", "r²SCAN DFPT permittivity and Born charges with their ground state (48 atoms, 24 k-points, further k-points of its own for the field's response): 28 s on 16 vCPUs (AMD EPYC).", "phonopy, phonon spectrum and thermal properties from given force constants (48 atoms): 17 s on 4 vCPUs (AMD EPYC).", "phonopy, phonon density of states from given force constants (48 atoms): 6 s on 4 vCPUs (AMD EPYC).", "phonopy, phonon dispersion from given force constants (48 atoms): 4 s on 4 vCPUs (AMD EPYC).", "Together these used 21 vCPU-hours."]}}